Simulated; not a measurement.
{"fragment": "Mo(C6H6)", "formula": "MoC6H6", "covered_by": "Si*, 24 in the cell, or 17.7 a nm²", "abbreviations": {"C6H6": "benzene, C6H6"}, "face": "Mo₃Si(110)", "about": "Part of a network of reactions for the thermal atomic layer deposition of Mo3Si on itself. The slab was cut from the crystal at rev-vdW-DF2's lattice (a = 4.891 Å), and is 6.7 Å thick, with its lowest 44% of atoms held and Si outermost. In rev-vdW-DF2 it had the lowest surface energy of 15 endings of 5 low-index faces that aren't polar, each in its smallest cell, at chemical potentials midway between those of the film's equilibria with its two neighbouring solids. In rev-vdW-DF2's tests of this slab with Cl, CO and an adatom, a finer k-mesh than the energies' moved an energy of adsorption by up to 0.008 eV (0.5%), a wider cell (where the site was the same) by 0.005 eV (0.3%), and more held layers by 0.05 eV (3.1%), where the percentages are of those energies' mean size.", "method": "Plane-wave PAW DFT in our DFT code. rev-vdW-DF2 made the structures and vibrations, from starts that learned potentials proposed, and r²SCAN+rVV10, optB88-vdW and RPBE are single points on those structures. optB88-vdW is close kin to rev-vdW-DF2, so their agreement shows little. RPBE has no dispersion, so it binds large fragments too weakly, to the slab and to each other. A star marks what is adsorbed. Energies are electronic, with no zero-point energy unless they say so. PET-MAD ran with D3 dispersion. The slab is Mo48Si24, with its lowest 32 atoms held, in a cell of 1.35 nm² by 25 Å, with a dipole correction. Its k-mesh is 2×2 shifted for structures and 3×3 shifted for energies, which are extrapolated from a Gaussian smearing of 0.2 eV. Each energy had a search for lower electronic states. rev-vdW-DF2's also tested for a magnet, and the other methods have spin only where it found one. In a bond or a structure the slab's atoms are marked (s) and the layer's (l), and z is from the slab's highest atom under the layer alone. Atoms count as bonded within 1.22 times the sum of their covalent radii plus 0.1 Å, and hollows of different stacking aren't told apart. Wavenumbers are with the slab held still, so by the reduced mass the stretch of a bond to one of its atoms is too low, by up to about half where that atom is much the lighter. The layer is held still too, so the stretch of a heavy atom's bond to one of its light atoms can be several times too low. The layer serves as the surface. Its atoms stay near their places in the lowest arrangement found in which all touch the slab, and none of the slab's moves by over about 1.8 Å. Each energy is taken against that layer alone. Whatever the equation names is added to the whole layer. Whether such a layer would form, or last at a process's temperature, isn't tested here.", "the_layer_alone_in_rev-vdW-DF2": {"copies_by_their_bonds": {"Si to 1 Si": 7, "Si to 3 Mo and 2 Si": 5, "Si to 2 Mo and 2 Si": 4, "Si to 1 Mo": 3, "Si to 2 Mo and 1 Si": 2, "Si to 3 Mo and 1 Si": 2, "Si to 3 Mo and 3 Si": 1}, "contacts_of_bonding_length_between_copies": {"Si–Si": 40}}, "known_errors": ["Against 9 binding energies of H, O and small molecules on Ru, Rh and Ir, derived from measurements, the mean absolute error was 0.33 eV (29% of the mean size) in rev-vdW-DF2, 0.49 (43%) in r²SCAN+rVV10, 0.33 (29%) in optB88-vdW and 0.29 (25%) in RPBE. In rev-vdW-DF2, all of them were too strong. RPBE's error is mostly that of NH₃ and two alkanes, which it binds too weakly or not at all. In rev-vdW-DF2, 7 differences between them of over 0.2 eV (0.61 on average) were 25% off, and 100% had the right sign. So rev-vdW-DF2 missed our pass mark (0.2 eV and 25%, with differences under 50% off and 85% right in sign). Trends between faces are barely tested. No measured case had a halogen, a precursor or a large ligand, or was on Mo or a compound.", "In all 26 whole reactions that were checked against tabulated enthalpies (of metal halides, carbonyls and RuO₄), all four methods put the way from the gaseous precursor to the film too far uphill, by a mean 1.6 to 1.9 eV a molecule (47% to 57% of the mean size). Their spread doesn't show this error, and how it's shared among the steps is unknown.", "That check is of clean faces. Among spectators only two values were checked, water's binding among O on Ru and CO's barrier to burning among O on Rh (with 0.44 of a layer, against the measured 0.5), and the mean absolute error was 0.18 eV (20% of the mean size) in rev-vdW-DF2, 0.33 (37%) in r²SCAN+rVV10, 0.18 (21%) in optB88-vdW and 0.27 (30%) in RPBE. These are too few for a pass.", "A lower arrangement may exist. A fragment that is no step's reactant has seldom had such a start.", "Of 161 random states and tops on covered faces, a search twice as long from another seed found one lower by over 0.1 eV for 29 (18%), by 1.12 eV at most, and only a higher one for 25. It found one for 1 of the 2 that had none.", "In 14 random cases with no spin in the narrower cells, VASP's r²SCAN+rVV10 gave the saddles' heights over their two ends within 0.008 eV of this program's on average (1.0% of their mean size), and 0.04 eV at worst."], "search": "The learned potential PET-MAD relaxed 112 starts, and then 96 changes to the lowest. Another learned potential relaxed the lowest again, with more starts. DFT relaxed 5 of the proposed structures.", "reaction": "Mo(solid) + 6 CH4(g) → Mo(C6H6)* + 9 H2(g)", "its_energy_eV": {"covered": {"rev-vdW-DF2": 5.19, "r²SCAN+rVV10": 5.85, "optB88-vdW": 5.2, "RPBE": 6.76, "range": "1.57 eV, 27% of their mean size (0.66 eV without RPBE)", "signs": "agree"}, "clean": {"rev-vdW-DF2": 5.19, "r²SCAN+rVV10": 6.0, "optB88-vdW": 5.21, "RPBE": 6.81}}, "rise_from_the_clean_face_eV": {"rev-vdW-DF2": -0.01, "r²SCAN+rVV10": -0.15, "optB88-vdW": -0.01, "RPBE": -0.05, "range": "0.14 eV, of values near zero (0.14 eV without RPBE)", "signs": "too near zero to tell"}, "in_rev-vdW-DF2": {"bonded": "Mo to 5 Si", "bonded_on_the_clean_face": "Mo to 3 Mo and 3 Si", "bonds_to_the_slab_Å": {"Mo1–Si(l)": [2.5, 2.57, 2.58, 2.65, 2.68]}, "own_bonds_Å": {"Mo1–C2": 2.29, "Mo1–C4": 2.35, "C2–C4": 1.43, "Mo1–C6": 2.35, "C4–C6": 1.41, "Mo1–C8": 2.29, "C6–C8": 1.43, "Mo1–C10": 2.34, "C8–C10": 1.43, "Mo1–C12": 2.32, "C2–C12": 1.43, "C10–C12": 1.41}, "bader_charge_e": 0.39, "bader_charges_e": {"Mo1": 0.63, "C2": -0.12, "C4": -0.09, "C6": -0.09, "C8": -0.12, "C10": -0.1, "C12": -0.1}, "work_function_eV": {"the_layer_alone": 4.65, "with_it": 3.85}, "wavenumbers_cm-1": "52 63 82 144 162 183 330 335 348 399 427 585 595 609 774 826 851 879 915 934 957 975 994 999 1116 1126 1128 1308 1370 1411 1424 1452 1483 3078 3081 3085 3091 3107 3117", "structure_Å": "Mo1 0.00 0.00 3.34; C2 -0.95 0.11 5.42; H3 -1.84 0.68 5.70; C4 -1.07 -1.26 5.02; H5 -2.06 -1.73 4.98; C6 0.06 -1.99 4.60; H7 -0.05 -3.01 4.24; C8 1.34 -1.36 4.60; H9 2.22 -1.91 4.26; C10 1.48 -0.05 5.15; H11 2.47 0.40 5.23; C12 0.34 0.69 5.53; H13 0.45 1.72 5.89; Si(l) -0.70 0.81 0.89; Si(l) -2.35 -0.44 2.38; Si(l) 2.15 0.82 2.36; Si(l) -0.59 2.40 2.64; Si(l) 0.53 -1.40 1.15"}, "run_times": ["a search for a fragment's layers with the learned potential PET-MAD (104 atoms): 2,033 s on 16 vCPUs (AMD EPYC).", "anneals by molecular dynamics, and relaxations with a learned potential, and not DFT (96 atoms): 96 s on one shared H100.", "relaxations with a learned potential, and not DFT, 2 runs (96 to 109 atoms): 3 to 16 s each on one shared H100.", "rev-vdW-DF2 relaxation of a slab in our DFT code, 10 runs (96 to 109 atoms): 106 to 940 s each on 16 vCPUs (AMD EPYC, Intel Xeon).", "rev-vdW-DF2 single point on a slab in our DFT code, with a search for lower electronic states, 4 runs (96 to 109 atoms): 51 to 782 s each on 16 vCPUs (AMD EPYC, Intel Xeon).", "a search for a fragment's poses with the learned potential PET-MAD (109 atoms): 1,141 s on 16 vCPUs (AMD EPYC).", "r²SCAN+rVV10 single point on a slab in our DFT code, with a search for lower electronic states, 2 runs (96 to 109 atoms): 162 to 280 s each on 16 vCPUs (AMD EPYC).", "optB88-vdW single point on a slab in our DFT code, with a search for lower electronic states, 2 runs (96 to 109 atoms): 88 to 122 s each on 16 vCPUs (AMD EPYC, Intel Xeon).", "RPBE single point on a slab in our DFT code, with a search for lower electronic states, 2 runs (96 to 109 atoms): 63 to 183 s each on 16 vCPUs (Intel Xeon).", "rev-vdW-DF2 force constants of an adsorbate by finite differences in our DFT code, 3 runs (109 atoms): 590 to 1,260 s each on 16 vCPUs (AMD EPYC, Intel Xeon)."]}